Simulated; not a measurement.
{"formula": "Eu2F5", "space_group": "C2/c", "property": "relaxed structure and formation energy", "method": {"name": "r²SCAN", "program": "dft", "known_error": "On oxides and halides in our tests, it missed measured formation enthalpies by 0.07 eV per atom and volumes by 1% on average. Its competing phases and elements may have used any of our builds. Put on one zero, their energies agreed within 0.13 meV per atom in nine of ten, but about one magnetic run in fifty ended in another state."}, "notes": ["A learned potential took the relaxation's first steps, and DFT finished it. No distortion of lower symmetry was looked for, except any that an order of spins or orbitals brings, so the crystal may be unstable against one.", "The hull is built from a list of measured and predicted phases of these elements, in the same method. Most of those were relaxed by a learned potential and then loosely by DFT, which in a few left the potential's cell as it was.", "A label such as F1 counts that element's sites, in the structure's order.", "r²SCAN can make the volume of a compound of divalent Eu 5% too small. It also binds trivalent Eu too weakly, by about 0.6 eV for each Eu atom beyond its usual error, in our test against measurement.", "r²SCAN can choose the wrong magnetic order in a metal."], "caution": "Some of these results are doubtful; see the notes after them.", "values": {"formation_energy_eV_per_atom": -4.193, "energy_above_hull_meV_per_atom": 23, "cohesive_energy_eV_per_atom": 5.44, "band_gap_eV": 0.0, "states_at_fermi_level_per_eV_per_atom": 1.51, "unenhanced_sommerfeld_coefficient_mJ_per_K2_per_mol_of_atoms": 3.57, "density_g_per_cm3": 6.54, "volume_Å3_per_atom": 14.47, "magnetic_order": "ferromagnetic", "kind_of_order_is_decided_in_this_method": false, "net_moment_μB_per_formula_unit": 13.0, "dimensions_of_bonding": 3, "is_polar": false, "nearest_neighbours_Å": {"Eu–F": 2.36}, "neighbours": {"Eu": "8 F at 2.36 to 2.57 Å [1 more F at 3.09 Å]", "F1": "4 Eu (2 at 2.47 and 2 at 2.49 Å)", "F2": "3 Eu (1 at 2.36, 1 at 2.38 and 1 at 2.57 Å)", "F3": "3 Eu (1 at 2.37 and 2 at 2.39 Å)"}, "shortest_distances_of_other_pairs_Å": {"Eu–Eu": 3.7}, "lowest_mixture_of_other_formulas": [{"formula": "Eu5F12", "space_group": "I4/m", "share_of_atoms": 0.809, "formation_energy_eV_per_atom": -4.224, "structure_is_from": "our own calculations"}, {"formula": "EuF3", "space_group": "Pnma", "share_of_atoms": 0.191, "formation_energy_eV_per_atom": -3.992, "structure_is_from": "the Materials Project"}], "energy_above_that_mixture_meV_per_atom": -14}, "structure": {"cell": {"a": 12.888, "b": 5.043, "c": 6.338, "beta": 100.46}, "sites": [["Eu", "8f", 0.1139, 0.2216, 0.0898], ["F", "4e", 0, 0.9097, 0.25], ["F", "8f", 0.0796, 0.3569, 0.4308], ["F", "8f", 0.2177, 0.0762, 0.835]], "relaxed_in": "r²SCAN", "before_relaxation": {"source": "a guess, made by putting other elements into another crystal's structure, and relaxing or resizing it with learned potentials", "space_group": "C2/c", "cell": {"a": 12.784, "b": 5.328, "c": 6.131, "beta": 101.21}, "sites": [["Eu", "8f", 0.1138, 0.2299, 0.0908], ["F", "4e", 0, 0.9296, 0.25], ["F", "8f", 0.0792, 0.3677, 0.4354], ["F", "8f", 0.2178, 0.0677, 0.8369]]}}, "notes_on_the_results": {"notes": ["The states at the Fermi level are averaged over about 0.1 eV. Its bands overlap so little that this average may be what gives it most of them, so they and the Sommerfeld coefficient are only rough.", "Through its 8 F, Eu shares a face with 1 Eu, edges with 5 Eu, and corners with 5 Eu.", "The formation energy is relative to distorted bcc Eu (antiferromagnetic in r²SCAN) and F₂ molecules.", "The crystal lies 23 meV per atom above another structure of this formula, one from our own calculations in space group C2/c too but with its atoms arranged differently. That structure has a formation energy of −4.216 eV per atom and 13.4 Å³ per atom, and is listed with 14 atoms in its primitive cell. On its own mesh of k-points, that structure's gap is zero in r²SCAN (a full calculation may find another magnetic order, and a gap that differs by about 1 eV).", "Its Eu has a moment of about 6 μB, which marks it as trivalent, or nearly so. The real trivalent ion has no moment in its ground state, since its orbital moment, which is left out here, cancels its spin. r²SCAN also puts its one empty majority-spin 4f level at or just above the Fermi level, which closes any real gap or makes it far too narrow.", "The magnetic order is undecided, since the lowest states are too close to rank with confidence.", "Any gap is under 0.05 eV, as the valence and conduction bands touch or nearly do. r²SCAN puts europium's filled 4f states too high, which often closes a gap, and then makes its magnetic order unreliable. In that functional the crystal's electrons nearly fill whole bands, so the real one may well be a semiconductor."]}, "run_times": {"relaxation_and_ground_state": ["The learned potential PET-OMat, first guess at the structure, which DFT may not use (14 atoms): 9 s on 4 vCPUs (Intel Xeon).", "r²SCAN single point (14 atoms, 48 k-points, spin-polarised): 18 s on 4 vCPUs (AMD EPYC).", "r²SCAN single point, 16 runs (spin-polarised): from 9 s (14 atoms, 100 k-points, light settings) to 1.8 min (14 atoms, 480 k-points) on 16 vCPUs (AMD EPYC), summing to 7.2 min.", "r²SCAN relaxation (14 atoms, 192 k-points, spin-polarised, 8 steps): 39 s on 16 vCPUs (AMD EPYC).", "r²SCAN single point with band energies, 2 runs (14 atoms, 480 k-points, spin-polarised): 29 s (bands at 16 k-points) and 41 s (bands at 356 k-points) on 16 vCPUs (AMD EPYC).", "Together these used 2.4 vCPU-hours."]}}